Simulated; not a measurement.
{"formula": "Pt2Ge", "space_group": "P-62m", "property": "electric field gradients and quadrupole couplings", "method": {"name": "r²SCAN", "program": "dft", "known_error": "In our tests on 74 crystals, 83 quadrupole couplings of various elements lay typically 10% from the measured ones, and within 25% four times in five, though small ones can be far off."}, "notes": ["The gradients are for atoms at rest. Vzz is the tensor's principal value of largest size. A coupling is the size of eQVzz/h, for the isotope's tabulated quadrupole moment Q (Stone, IAEA, INDC(NDS)-0833, 2021). A site's number counts its element's sites in the structure's order.", "Spin–orbit coupling is left out, which can move the gradients at and beside Pt. In our tests it moved some heavy elements' by next to nothing, and Bi's in Bi₂Se₃ by over half.", "The remaining notes are on the crystal's structure and ground state.", "A real form can lie above another if it is made at high pressure or temperature. DFT can also misrank two forms, as r²SCAN puts rutile above anatase, and hcp Co above bcc."], "caution": "Some of these results are doubtful; see the notes after them.", "values": {"sites": {"Pt1": {"Vzz_1e21_V_per_m2": null}, "Pt2": {"Vzz_1e21_V_per_m2": null}, "Ge1": {"Vzz_1e21_V_per_m2": 2.65, "asymmetry": 0.0, "Vzz_axis": "along c", "isotope": "73Ge", "quadrupole_coupling_size_MHz": 12.5, "highest_NQR_line_MHz": 2.09}, "Ge2": {"Vzz_1e21_V_per_m2": 9.57, "asymmetry": 0.0, "Vzz_axis": "along c", "isotope": "73Ge", "quadrupole_coupling_size_MHz": 45.4, "highest_NQR_line_MHz": 7.56}}}, "structure": {"cell": {"a": 6.724, "c": 3.558}, "sites": [["Pt", "3f", 0.3783, 0, 0], ["Pt", "3g", 0.7172, 0, 0.5], ["Ge", "1a", 0, 0, 0], ["Ge", "2d", "1/3", "2/3", 0.5]], "relaxed_in": "r²SCAN", "starting_structure": "a calculated one from the Materials Project"}, "ground_state": {"method": "r²SCAN", "program": "dft", "energy_above_hull_meV_per_atom": 68, "magnetic_order": "none"}, "notes_on_the_results": {"notes": ["In 10²¹ V/m², Vzz comes out as −4.46 (asymmetry 0.84) at Pt1 and +4.93 (asymmetry 0.87) at Pt2. That isn't given as a value, since it's what is left of large parts that cancel, on which our codes have disagreed.", "By Löwdin's projections, Ge1's p orbital along the axis of Vzz holds 0.96 electrons, and the two across it 1.02 each on average; Ge2's p orbital along the axis of Vzz holds 0.88 electrons, and the two across it 0.99 each on average. These counts move charge from anions to cations, so they compare only between sites with like neighbours, and to about 0.03 electron. So small an imbalance says little about the gradient.", "Where the asymmetry is near 1, Vzz's sign and axis say little.", "The remaining notes are on the crystal's structure and ground state.", "The crystal lies 68 meV per atom above another structure of this formula, one built by analogy with a form of Pt₂Si, in space group I4/mmm."]}, "run_times": {"this_property": ["r²SCAN single point with electric field gradients (9 atoms, 3,312 k-points): 15 s on 16 vCPUs (AMD EPYC).", "r²SCAN single point with electric field gradients (9 atoms, 1,800 k-points): 39 s on 4 vCPUs (AMD EPYC).", "r²SCAN single point (9 atoms, 896 k-points): 39 s on 4 vCPUs (Intel Xeon).", "Together these used 9.2 vCPU-minutes."]}}